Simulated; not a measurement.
{"series": "A vacancy of O, in a stack of amorphous Al₂O₃ between Ru(0001) electrodes, by its depth", "what_changes": "its depth", "about": "These values are gathered from the members' own records, and the series may have further members that aren't given here. A pair of members is compared in the methods that have both. The methods disagree on it if two put it in opposite orders, each by more than any stated margin, and it's otherwise too close to tell if one is within that margin. Signs are counted likewise. A percentage is null where the mean size is within the margin. Agreement between methods doesn't show that they're right.", "quantities": [{"quantity": "the formation energy at the electrode's Fermi level, with atoms from their elements, in eV", "methods_and_checks": ["Plane-wave PAW DFT, with waves that fade out about a cutoff of 510 eV and end at 561, a shifted 2×2×1 k-mesh and 0.2 eV of Gaussian smearing, extrapolated to none. The meta-GGA r²SCAN relaxed all the atoms, and so did the screened hybrid HSE06 for a defect that was put over 3.5 Å into the oxide. The other values, with the meta-GGA LAK's and the GGA PBEsol's, are single points on r²SCAN's structures. Each functional's last run had a search for lower electronic states, and a free spin unless a note says otherwise. A hybrid gives the oxide the widest gap of these, and is the least suited to the metal. Against 10 measured barriers for electrons, in stacks with stoichiometric interfaces, HSE06 was 1.34 eV off on average (42% of their size), mostly too low. That failed our check, as it did no better between like cases than predicting no change. Against 8 measured barriers for electrons, in stacks with oxidised interfaces, HSE06 was 0.80 eV off on average (25% of their size), mostly too low. That failed our check, as it did no better between like cases than predicting no change. A defect's shift of the barrier had the measured sign in 9 of 9 cases in HSE06, as a median over sites, though 7 of those medians were under 0.1 eV. No formation energy or size of a shift was checked. The members also differ in their sites' own bonding. The cell is neutral, so any charge on the defect comes from the electrodes, whose Fermi level sets it. Every value is for this cell's 10.5 × 10¹³ defects per cm², with no correction to a lone defect. Inside the oxide that density favours smaller charges, lowers a positive defect's levels and raises a negative one's. No value has vibrations or temperature. "], "members": [{"member": "2.1 Å from the electrode's outer plane at interface 1, where O103 had two Al and one Ru", "note": "With a free spin HSE06 makes a false magnet of this electrode (0.30 μB on its average atom), so its values here have no spin.", "HSE06": 3.6, "LAK": 3.93, "r²SCAN": 3.92, "PBEsol": 3.68}, {"member": "3.5 Å from the electrode's outer plane at interface 1, in the amorphous Al₂O₃, where O139 had three Al", "note": "In HSE06 and r²SCAN the bonding also changed over 5 Å from the defect (Ru74–Al211, Ru75–Al211 and Al174–O191), which is particular to this model, and the bands' shifts include that dipole. Atoms there moved by up to 1.0 Å, so in another cell the energy could differ by half an eV or more. With a free spin HSE06 makes a false magnet of this electrode (0.30 μB on its average atom), so its values here have no spin. In LAK the spins of far atoms differ from the clean stack's, which adds noise to that energy.", "HSE06": 4.85, "LAK": 5.45, "r²SCAN": 5.3}, {"member": "5.4 Å from the electrode's outer plane at interface 1, in the amorphous Al₂O₃, where O117 had three Al", "note": "Its charge state is +1 in HSE06 and 0 in LAK and r²SCAN. It's only metastable here: a relaxation in which the vacancy hopped or its surroundings rebonded gave a lower formation energy, of about 5.21 eV in r²SCAN. In HSE06 the bonding also changed over 5 Å from the defect (O125–Al155), which is particular to this model, and the bands' shifts include that dipole. In HSE06 charge 0 is only 0.07 eV higher. In LAK charge +1 is only 0.09 eV higher. In r²SCAN charge +1 is as low, within 0.01 eV, and may well be the lower for a lone defect. With a free spin HSE06 makes a false magnet of this electrode (0.30 μB on its average atom), which its values here include. In HSE06 the spins of far atoms differ from the clean stack's, which adds noise to that energy.", "HSE06": 6.2, "LAK": 6.49, "r²SCAN": 6.54}, {"member": "7.1 Å from the electrode's outer plane at interface 1, in the amorphous Al₂O₃, where O172 had three Al", "note": "Its charge state is +2 in HSE06, LAK and r²SCAN. In HSE06 and r²SCAN the bonding also changed over 5 Å from the defect (11 bonds), which is particular to this model, and the bands' shifts include that dipole. Atoms there moved by up to 0.9 Å, so in another cell the energy could differ by half an eV or more. With a free spin HSE06 makes a false magnet of this electrode (0.30 μB on its average atom), so its values here have no spin. In LAK the spins of far atoms differ from the clean stack's, which adds noise to that energy.", "HSE06": 3.41, "LAK": 3.84, "r²SCAN": 3.8}, {"member": "9.4 Å from the electrode's outer plane at interface 1, in the amorphous Al₂O₃, where O191 had four Al", "note": "Its charge state is +2 in HSE06, LAK and r²SCAN. In HSE06 and r²SCAN the bonding also changed over 5 Å from the defect (6 bonds), which is particular to this model, and the bands' shifts include that dipole. Atoms there moved by up to 1.5 Å, so in another cell the energy could differ by half an eV or more. By a continuum model that is good to about a factor of two, with a charge of +2 its periodic copies raise the formation energy by roughly 0.7 eV, against a lone defect's between the same electrodes. With a free spin HSE06 makes a false magnet of this electrode (0.30 μB on its average atom), so its values here have no spin. In LAK the spins of far atoms differ from the clean stack's, which adds noise to that energy. So the bands' shifts may include about that much of the stack's own rearrangement.", "HSE06": 3.56, "LAK": 3.91, "r²SCAN": 4.02}, {"member": "7.5 Å from the electrode's outer plane at interface 2, in the amorphous Al₂O₃, where O127 had three Al", "note": "Its charge state is +2 in HSE06, LAK and r²SCAN. In HSE06 and r²SCAN the bonding also changed over 5 Å from the defect (11 bonds), which is particular to this model, and the bands' shifts include that dipole. Atoms there moved by up to 1.7 Å, so in another cell the energy could differ by half an eV or more. With a free spin HSE06 makes a false magnet of this electrode (0.30 μB on its average atom), so its values here have no spin. In LAK the spins of far atoms differ from the clean stack's, which adds noise to that energy.", "HSE06": 3.74, "LAK": 4.67, "r²SCAN": 4.4}, {"member": "5.5 Å from the electrode's outer plane at interface 2, in the amorphous Al₂O₃, where O159 had three Al", "note": "Its charge state is +2 in HSE06, LAK and r²SCAN. In HSE06 and r²SCAN the bonding also changed over 5 Å from the defect (Ru63–O201, Ru64–O201 and O89–Al156), which is particular to this model, and the bands' shifts include that dipole. With a free spin HSE06 makes a false magnet of this electrode (0.30 μB on its average atom), so its values here have no spin. In LAK the spins of far atoms differ from the clean stack's, which adds noise to that energy.", "HSE06": 4.78, "LAK": 5.34, "r²SCAN": 5.3}, {"member": "3.6 Å from the electrode's outer plane at interface 2, in the amorphous Al₂O₃, where O95 had three Al", "note": "With a free spin HSE06 makes a false magnet of this electrode (0.30 μB on its average atom), so its values here have no spin.", "HSE06": 6.35, "LAK": 6.55, "r²SCAN": 6.61}, {"member": "2.2 Å from the electrode's outer plane at interface 2, where O145 had two Al and one Ru", "note": "The barrier's shift is this form's, and not the defect's in general. In r²SCAN another form, in which no atom has left its site, is 0.47 eV higher, and at this cell's density shifts it by −0.01 eV instead of +0.66. With a free spin HSE06 makes a false magnet of this electrode (0.30 μB on its average atom), so its values here have no spin. In LAK the spins of far atoms differ from the clean stack's, which adds noise to that energy.", "HSE06": 3.87, "LAK": 4.3, "r²SCAN": 4.21, "PBEsol": 3.67}], "agreement": {"margin": 0.05, "all methods": {"on_each_member's_sign": {"agree": 9, "disagree": 0}, "on_each_pair's_order": {"agree": 32, "disagree": 1, "too_close_to_tell": 3}}, "LAK against HSE06": {"on_each_member's_sign": {"agree": 9, "disagree": 0}, "on_each_pair's_order": {"agree": 34, "disagree": 1, "too_close_to_tell": 1}, "mean_difference": 0.458, "mean_absolute_difference_as_percent_of_the_mean_size": 10.2, "mean_absolute_difference_in_changes_between_members_as_percent_of_their_mean_size": 18.9}, "r²SCAN against HSE06": {"on_each_member's_sign": {"agree": 9, "disagree": 0}, "on_each_pair's_order": {"agree": 33, "disagree": 1, "too_close_to_tell": 2}, "mean_difference": 0.416, "mean_absolute_difference_as_percent_of_the_mean_size": 9.3, "mean_absolute_difference_in_changes_between_members_as_percent_of_their_mean_size": 11.0}, "PBEsol against HSE06": {"on_each_member's_sign": {"agree": 2, "disagree": 0}, "on_each_pair's_order": {"agree": 0, "disagree": 0, "too_close_to_tell": 1}, "mean_difference": -0.06, "mean_absolute_difference_as_percent_of_the_mean_size": 3.7, "mean_absolute_difference_in_changes_between_members_as_percent_of_their_mean_size": 103.7}}}, {"quantity": "the shift of the electron barrier at the nearer interface, in eV", "methods_and_checks": ["Plane-wave PAW DFT, with waves that fade out about a cutoff of 510 eV and end at 561, a shifted 2×2×1 k-mesh and 0.2 eV of Gaussian smearing, extrapolated to none. The meta-GGA r²SCAN relaxed all the atoms, and so did the screened hybrid HSE06 for a defect that was put over 3.5 Å into the oxide. The other values, with the meta-GGA LAK's and the GGA PBEsol's, are single points on r²SCAN's structures. Each functional's last run had a search for lower electronic states, and a free spin unless a note says otherwise. A hybrid gives the oxide the widest gap of these, and is the least suited to the metal. Against 10 measured barriers for electrons, in stacks with stoichiometric interfaces, HSE06 was 1.34 eV off on average (42% of their size), mostly too low. That failed our check, as it did no better between like cases than predicting no change. Against 8 measured barriers for electrons, in stacks with oxidised interfaces, HSE06 was 0.80 eV off on average (25% of their size), mostly too low. That failed our check, as it did no better between like cases than predicting no change. A defect's shift of the barrier had the measured sign in 9 of 9 cases in HSE06, as a median over sites, though 7 of those medians were under 0.1 eV. No formation energy or size of a shift was checked. The members also differ in their sites' own bonding. The cell is neutral, so any charge on the defect comes from the electrodes, whose Fermi level sets it. Every value is for this cell's 10.5 × 10¹³ defects per cm², with no correction to a lone defect. Inside the oxide that density favours smaller charges, lowers a positive defect's levels and raises a negative one's. No value has vibrations or temperature. "], "members": [{"member": "2.1 Å from the electrode's outer plane at interface 1, where O103 had two Al and one Ru", "note": "With a free spin HSE06 makes a false magnet of this electrode (0.30 μB on its average atom), so its values here have no spin.", "HSE06": -0.51, "LAK": -0.51, "r²SCAN": -0.5, "PBEsol": -0.46}, {"member": "3.5 Å from the electrode's outer plane at interface 1, in the amorphous Al₂O₃, where O139 had three Al", "note": "In HSE06 and r²SCAN the bonding also changed over 5 Å from the defect (Ru74–Al211, Ru75–Al211 and Al174–O191), which is particular to this model, and the bands' shifts include that dipole. Atoms there moved by up to 1.0 Å, so in another cell the energy could differ by half an eV or more. With a free spin HSE06 makes a false magnet of this electrode (0.30 μB on its average atom), so its values here have no spin. In LAK the spins of far atoms differ from the clean stack's, which adds noise to that energy.", "HSE06": -0.17, "LAK": -0.21, "r²SCAN": -0.21}, {"member": "3.6 Å from the electrode's outer plane at interface 2, in the amorphous Al₂O₃, where O95 had three Al", "note": "With a free spin HSE06 makes a false magnet of this electrode (0.30 μB on its average atom), so its values here have no spin.", "HSE06": -0.01, "LAK": 0.05, "r²SCAN": 0.05}, {"member": "2.2 Å from the electrode's outer plane at interface 2, where O145 had two Al and one Ru", "note": "The barrier's shift is this form's, and not the defect's in general. In r²SCAN another form, in which no atom has left its site, is 0.47 eV higher, and at this cell's density shifts it by −0.01 eV instead of +0.66. With a free spin HSE06 makes a false magnet of this electrode (0.30 μB on its average atom), so its values here have no spin. In LAK the spins of far atoms differ from the clean stack's, which adds noise to that energy.", "HSE06": 0.69, "LAK": 0.7, "r²SCAN": 0.66, "PBEsol": 0.6}], "agreement": {"margin": 0.02, "all methods": {"on_each_member's_sign": {"agree": 3, "disagree": 0, "too_close_to_tell": 1}, "on_each_pair's_order": {"agree": 6, "disagree": 0}}, "LAK against HSE06": {"on_each_member's_sign": {"agree": 3, "disagree": 0, "too_close_to_tell": 1}, "on_each_pair's_order": {"agree": 6, "disagree": 0}, "mean_difference": 0.0075, "mean_absolute_difference_as_percent_of_the_mean_size": 8.0, "mean_absolute_difference_in_changes_between_members_as_percent_of_their_mean_size": 8.2}, "r²SCAN against HSE06": {"on_each_member's_sign": {"agree": 3, "disagree": 0, "too_close_to_tell": 1}, "on_each_pair's_order": {"agree": 6, "disagree": 0}, "mean_difference": 0.0, "mean_absolute_difference_as_percent_of_the_mean_size": 10.1, "mean_absolute_difference_in_changes_between_members_as_percent_of_their_mean_size": 9.0}, "PBEsol against HSE06": {"on_each_member's_sign": {"agree": 2, "disagree": 0}, "on_each_pair's_order": {"agree": 1, "disagree": 0}, "mean_difference": -0.02, "mean_absolute_difference_as_percent_of_the_mean_size": 11.7, "mean_absolute_difference_in_changes_between_members_as_percent_of_their_mean_size": 11.7}}}]}